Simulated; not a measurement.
{"formula": "Ge", "space_group": "Fd-3m", "property": "point defect", "of": {"defect": "Zn on Ge's site"}, "method": {"name": "HSE06 supercell at one k-point, with the atoms relaxed from where r²SCAN left them after a search in PBEsol, and corrected for its size, with r²SCAN's changes of energy in a larger supercell of 128 atoms", "program": "VASP 6.6.1, with our DFT code for the band gap and the permittivities, our DFT code for the step to the valence-band top, and pydefect 0.10.1 for the correction", "known_error": "This sort of defect wasn't checked systematically, but donors' levels deeper than 0.1 eV were 0.3 eV from measured ones on average, and anion vacancies' 0.5 eV; those tests had no larger supercell and no relaxation in the hybrid. This method failed a later check on impurities in Ge, which was that check's only host with a gap under 1 eV. It missed 9 of 19 measured levels, and we allowed at most a fifth. With each missed one put at a band edge, it was off by 31% of the gap on average, and a guess of mid-gap by 24%. That leaves out 11 more, which it hadn't settled or hadn't been run for. Any check of this hybrid's levels against measurement, here or in the notes, used r²SCAN's step from the supercell's highest filled level to the valence-band top. None was repeated with the hybrid's own step, which is used here. That step is calculated in our DFT code, and is taken to be the same in VASP."}, "notes": ["Charges from 0 to −2 were calculated, in a supercell of 54 atoms whose images lie 12.0 Å apart. There, at one mean-value k-point, away from Γ, VASP relaxed eight defect structures with PBEsol, and then, with r²SCAN, the best at each charge that the defect held. A relaxation stops, often at its first step in the second functional, once it is predicted to gain under 4 meV more in the first or 8 meV in the second, and that gain is counted. One that runs out of steps may have up to 50 meV left. The size correction (after Kumagai and Oba) uses a static permittivity of 17.5. Across a direct gap of only 0.37 eV that permittivity may be too large, and so the correction too small.", "Only the nearest neighbours are listed, so longer bonds may be left out."], "caution": "Some of these results are doubtful; see the notes after them.", "structure": {"origin_choice": 2, "cell": {"a": 5.673}, "sites": [["Ge", "8a", 0.125, 0.125, 0.125]], "relaxed_in": "r²SCAN", "starting_structure": "a measured one from the Crystallography Open Database"}, "values": {"host_band_gap_eV": 0.77, "stable_charges": [0, -1, -2], "further_charges_may_be_stable": true, "transition_levels": [{"charges": "0/-1", "above_valence_band_eV": null, "below_conduction_band_eV": null}, {"charges": "-1/-2", "above_valence_band_eV": null, "below_conduction_band_eV": null}]}, "ground_state": {"method": "r²SCAN", "program": "our DFT code", "energy_above_hull_meV_per_atom": 0, "magnetic_order": "none"}, "notes_on_the_results": {"notes": ["VASP then relaxed the perfect cell and three of the defect's structures in HSE06, on the same lattice. The perfect cell's atoms hardly moved. The valence-band top is the perfect cell's highest level, moved by HSE06's own step from its k-point to the true top, and the gap of 0.8 eV is HSE06's by our DFT code. The step from the perfect cell's highest filled level to the valence-band top is 0.30 eV, by two HSE06 runs in our DFT code on r²SCAN's structures: the perfect supercell at its one k-point, and the crystal's own cell on a k-mesh. Having only one k-point shifts that level, usually downwards through the exact exchange, and counting the step from it cancels that error.", "A carrier is widely spread in the hybrid. In so small a cell its exchange with itself and the size correction then make its level too deep, so that isn't settled. In our tests such acceptors came out 0.15 to 0.35 eV deeper than measured.", "With r²SCAN, VASP also relaxed the states that are stable or nearly so in a larger supercell, of 128 atoms whose images lie 16.0 Å apart, and corrected them likewise. That changed their energies by +0.06 eV at −1 and 0.00 eV at −2. HSE06 wasn't run in that cell, and its energies at those charges are given the same changes.", "As the Fermi level rises through the gap, the defect's charge goes from 0 to −1, then −2. (0/−1) isn't settled, and came out 0.28 eV above the valence-band top and 0.49 eV below the conduction-band bottom. (−1/−2) isn't settled, and came out 0.35 eV above the valence-band top and 0.42 eV below the conduction-band bottom. No positive state was found to be stable in the gap.", "Counting from the valence-band top, the study from r²SCAN's energies, in the same gap, has (0/−1) not settled; (−1/−2) at 0.26 eV.", "At a charge of −2, it has 4 Ge at 2.38 Å, where Ge had 4 Ge at 2.46 Å. At a charge of −1, with one unpaired electron and 51% of the atoms' spin on five Ge and one Zn, it has 4 Ge at 2.37 to 2.42 Å, where Ge had 4 Ge at 2.46 Å. At a charge of 0, it has 4 Ge at 2.37 to 2.45 Å, where Ge had 4 Ge at 2.46 Å.", "The defect's own relaxation in HSE06 gained 0.04 eV at 0, 0.01 eV at −1 and 0.01 eV at −2. At a charge of 0 and −1 a carrier has a wide orbital, which in so small a cell gains up to 0.11 eV too much by exchange with itself, so it may be bound that much less.", "The following capture's numbers are only for information, and aren't settled, since its level isn't. At a charge of −1 the defect can capture an electron from the conduction-band bottom, which frees 0.42 eV. The atoms then move, and give 0.10 eV to phonons, so the emission peaks at 0.32 eV. By the forces that set off that motion, the phonons' mean energy is 30 meV, and so the Huang–Rhys factor is 3.2. That makes the band 0.13 eV wide at half its height in the cold, and 0.17 eV at 300 K. The two states' parabolas cross 0.27 eV up, which is the classical barrier to capture without light. Any error in HSE06's gap passes into these energies.", "No run was made at a positive charge, since the search stops where PBEsol shows no level of the defect's own for more holes, so such a state isn't ruled out.", "The functionals r²SCAN, HSE06 and DD-RSH-CAM agree that this defect can turn negative (an acceptor level), and that it is stable at a charge of 0, −1 and −2. A level counts here however deep it is, and needn't dope the crystal. Further charges may be stable in each. No level has a value in two of them. These results aren't independent: each hybrid starts from r²SCAN's structures and spins and tries no other charge, and r²SCAN takes HSE06's band edges.", "The remaining notes are on the crystal's structure and ground state.", "In r²SCAN, a gap as narrow as this crystal's is often half the real one, or less."]}, "run_times": {"this_property": ["Our DFT code, r²SCAN single point (2 atoms, 6×6×6 k-mesh): 4 s on 4 vCPUs (Intel Xeon).", "Our DFT code, HSE06 single point with band energies (2 atoms, 7×7×7 k-mesh, bands at 3 k-points): 10 s on 16 vCPUs (AMD EPYC).", "Our DFT code, r²SCAN single point with band energies (2 atoms, 7×7×7 k-mesh, bands at 4 k-points): 5 s on 4 vCPUs (Intel Xeon).", "Our DFT code, r²SCAN DFPT Γ-point phonons, permittivity and Born charges with their ground state (2 atoms, 9×9×9 k-mesh, further k-points of its own for the field's response): 20 s on 4 vCPUs (Intel Xeon).", "pydefect, finite-size charge corrections, 13 runs: 2 to 4 s each on 4 vCPUs, summing to 31 s.", "Our DFT code, HSE06 single point of the perfect supercell for the step to the valence-band top (54 atoms, 1 k-point): 16 s on 16 vCPUs (Intel Xeon).", "Our DFT code, HSE06 single point with band edges for the step to the valence-band top (2 atoms, 576 k-points): 7 s on 16 vCPUs (Intel Xeon).", "Its runs, timed or not, include those on the perfect crystal, and the semilocal search for the defect's structures."]}}